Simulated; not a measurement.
{"formula": "Rb2LiNiCl6", "space_group": "P-3m1", "property": "lattice thermal conductivity", "of": {"temperature_K": 300}, "method": {"name": "the phonons' Boltzmann equation with three-phonon, four-phonon and isotope scattering but none by electrons or spins, and wave-like tunnelling between branches, on forces from r²SCAN+U+rVV10", "program": "The DFT code, phono3py 4.13 and FourPhonon 1.3, with our own scripts for the force constants", "known_error": "In our tests near 300 K, some in PBEsol, crystals that were too anharmonic for this method or had imaginary modes came out at 0.3 to 4 times the measured value."}, "notes": ["The crystal is taken as perfectly ordered, and any mixing of its elements on one kind of site, as in a solid solution, would usually lower the conductivity, and greatly if their masses differ widely.", "The supercells' electrons are smeared by 0.2 eV, which weakens any anomaly that comes from the Fermi surface.", "Wavevectors q are in the reciprocal axes of the conventional cell.", "The remaining notes are on the crystal's structure and ground state.", "r²SCAN+U+rVV10 can choose the wrong magnetic order, or give one to a crystal that really has none."], "caution": "Some of these results are doubtful; see the notes after them.", "structure": {"cell": {"a": 6.794, "c": 5.929}, "sites": [["Rb", "2d", "1/3", "2/3", 0.257], ["Li", "1a", 0, 0, 0], ["Ni", "1b", 0, 0, 0.5], ["Cl", "6i", 0.1616, 0.8384, 0.7308]], "relaxed_in": "r²SCAN+U+rVV10 (U = 2.4 eV on Ni)", "starting_structure": "a calculated one, made by putting other elements into a structure from the Materials Project or the Crystallography Open Database and relaxing it with the learned potential PET-OMat"}, "values": {"conductivity_W_per_m_K": null}, "ground_state": {"method": "r²SCAN+U+rVV10", "program": "dft", "energy_above_hull_meV_per_atom": 44, "magnetic_order": "ferromagnetic", "kind_of_order_is_decided_in_this_method": false}, "notes_on_the_results": {"notes": ["The conductivity isn't settled, since at 300 K the calculated widths of its phonons are on average 9.1% of their frequencies, and we trust this perturbation theory only up to 8%. The fitted force constants give no imaginary phonon.", "The solution itself came to 0.90 W/(m K), as a mean over directions. That and the figures below may be far off, and count as no values. In our tests, crystals that were too anharmonic mostly came out at 0.4 to 0.9 times their measured conductivities, but CuI at 4 times. The force constants were fitted to the forces in 96 randomly displaced supercells, without the long-range forces of Born charges, which need a gap.", "By direction, the solution came to 0.76 W/(m K) in the plane of a and b, and 1.19 along c.", "The forces are those of the ferromagnetic state that was calculated, at 0 K. Heat that the spins carry is left out, and so is their scattering of phonons. That scattering would lower the lattice's part, above all where the spins are disordered. In r²SCAN+U+rVV10 the crystal has no gap, or one of under 0.1 eV. Heat that electrons carry, which is most of a good metal's, is left out, and so is their scattering of phonons. In our test, InAs, InSb and black phosphorus, whose calculated gaps are under 0.1 eV, came within 13% of their measured conductivities. Cu, TiC and θ-TaN came within 15% of the lattice's part in published calculations that have that scattering, but W was 4 times as high. Al was about 2 to 3.5 times as high as published even without it. TiN, HfN, TaC and NbC, which were checked for their high values, were 4 to 9 times as high as published lattice parts.", "The heat capacity is 1.66 MJ/(m³ K). In displacements as large as classical thermal motion's, the cubic forces are 26% of the harmonic ones. The strongest bonds set that figure, which says little of a loosely held atom. Over all the modes, most of which carry little heat, the phonons' widths are on average 9.1% of their frequencies. Four-phonon collisions make 19% of the scattering of those that carry the heat.", "Half of the heat is carried by phonons below 38 cm⁻¹, and nine tenths below 173, in a spectrum that reaches 355 and whose widest gap runs from 292 to 349. Half is carried by free paths of over 5.6 nm, in modes that hold 1.9% of the heat capacity. Half is carried by phonons that are faster than 1.9 km/s, and half by those that live longer than 3.0 ps. These medians follow whichever modes still carry the heat, so more scattering can raise them.", "By frequency, in steps of 25 cm⁻¹ from zero, the shares of the heat are 32, 28, 13, 5, 4, 3, 4, 3 and 4%, with 3% above 225. By branch, counted from the lowest at each wavevector, the first 6 carry 21, 20, 21, 3, 4 and 3%, and the other 24 together 28%.", "These are the 8 modes with the largest shares of the heat on this mesh of 891 wavevectors, each with its number of equivalent wavevectors, its frequency, speed and lifetime, and their joint share: branch 3 at q = (1/9, 0, 0), ×6, 23 cm⁻¹, 3.5 km/s, 13 ps, 4.9%; branch 2 at q = (1/9, 0, 1/11), ×6, 18 cm⁻¹, 2.5 km/s, 19 ps, 2.9%; branch 3 at q = (0, 0, 1/11), ×2, 19 cm⁻¹, 3.5 km/s, 23 ps, 2.5%; branch 2 at q = (0, 1/9, 1/11), ×6, 19 cm⁻¹, 2.4 km/s, 16 ps, 2.4%; branch 3 at q = (0, 1/9, 1/11), ×6, 24 cm⁻¹, 3.0 km/s, 9.6 ps, 2.2%; branch 2 at q = (1/9, 0, 0), ×6, 12 cm⁻¹, 1.9 km/s, 18 ps, 2.0%; branch 3 at q = (1/9, 1/9, 1/11), ×12, 38 cm⁻¹, 3.0 km/s, 5.1 ps, 1.9%; branch 3 at q = (1/9, 0, 1/11), ×6, 25 cm⁻¹, 3.0 km/s, 7.3 ps, 1.7%. The modes nearest Γ also stand for the longer waves that the mesh misses, so their shares, and those of the lowest frequencies, depend on the mesh. The four-phonon rates are sampled at random, so the lifetime and share of a mode that is scattered mostly that way can be far off.", "It would be 20% higher without four-phonon scattering, the same with one isotope of each element, and the same by relaxation times, which treat every collision as resisting the flow. Tunnelling between modes gives 21% of it, or 0.19 W/(m K), which is left out of the shares of the heat above. Our own correction for the longest sound waves, which phono3py's mesh samples poorly, gives 7% of the conductivity. In grains of 100 nm, whose walls scatter every phonon, it is 0.82 W/(m K), or 91% as much. That includes 0.19 W/(m K) of tunnelling, which was calculated again with the walls' scattering added to the modes' widths. Of the heat in those grains, tunnelling aside, half is carried below 42 cm⁻¹ and nine tenths below 179, and the lowest three branches carry 57%. With tunnelling, the conductivity within such a grain is 0.69 W/(m K) along a, 0.69 along b and 1.08 along c. Tunnelling isn't calculated again for the mean values without four-phonon scattering and with one isotope of each element, but is held at 0.19 W/(m K).", "By the fitted force constants, the lowest optical mode at Γ is 55 cm⁻¹, moving the atoms mostly along c, with 100% of its kinetic energy on Rb; and the lowest mode of the waves that double the cell, at M, is 27 cm⁻¹, moving the atoms mostly along c, with 68% of its kinetic energy on Cl and 20% on Ni. Under 40 cm⁻¹ the fit can be off by tens of cm⁻¹, and can hide a weak instability. A mode can be low because its atoms are heavy, so these shares needn't show which atom is held most loosely.", "At 300 K its phonons are strongly damped. Heat then also shifts their frequencies, which is left out, and can change the value by a third or more.", "A separate calculation of its harmonic spectrum, by frozen waves, found no imaginary mode at its own wavevectors.", "The remaining notes are on the crystal's structure and ground state.", "The magnetic order is undecided, since the lowest states are too close to rank with confidence.", "The crystal comes out as a metal with its U, which suits insulators: a U favours moments, and an order of charges or orbitals that would open a gap can be missed."]}, "run_times": {"this_property": ["Drawing of randomly displaced supercells: 1 s on 4 vCPUs (Intel Xeon).", "r²SCAN+U+rVV10 single point, 100 runs (spin-polarised): from 33 s (30 atoms, 3×3×3 k-mesh) to 3.6 min (50 atoms, 30 k-points) on 16 vCPUs (Intel Xeon), summing to 2.4 h.", "phono3py and FourPhonon, phonon Boltzmann transport with three-phonon scattering and randomly sampled four-phonon processes, after a fit of force constants to given forces (10 atoms, 891 three-phonon q-points): 3.4 min on 16 vCPUs (AMD EPYC).", "Together these used 40 vCPU-hours."]}}